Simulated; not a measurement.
{"material": "amorphous SnO₂", "defect": "interstitial H", "method": "These results are calculated by density functional theory, in the hybrid HSE06 unless a key names another functional. The film is modelled by 6 periodic cells, with no surface, which were chosen from 8 for a low energy and a wide gap. First the learned potential PET-MAD-S 1.6 quenched them from the melt at about 60 K/ps, with springs to keep hot anions from pairing. r²SCAN then aged each by keeping whichever of over 100 local disturbances lowered it, and r²SCAN+rVV10 relaxed it to zero stress. Plain r²SCAN then relaxed its atoms once more. Each site is a random hollow of a cell. The film only relaxes about the defect, and isn't melted or annealed with it, so an impurity that was there during growth may be bonded otherwise. The search can move the defect by a bond or more, and to another place at each charge. Our plane-wave PAW DFT code relaxed each charge at fixed volume and spin, first in r²SCAN (500 eV) from distorted starts and from the neighbouring charges' structures, and then in HSE06 (450 eV) from the best of those, at the k-point (¼, ¼, ¼), with Γ too for the band edges. Spin–orbit coupling and zero-point motion are left out. Charged cells have Kumagai and Oba's correction, and vertical levels that of Gake et al., both in our own code, with the film's dielectric constants from perturbation theory in r²SCAN, at Γ in one to three of its cells.", "known_error": "In our tests, mostly on vacancies, H and main-group guests in oxides and nitrides, a site's thermodynamic level in HSE06 moved by 0.05 eV in VASP at the same structures (root mean square), by 0.2 in a cell four times as large, and by 0.2 with 60% more starts, which moved a mean of six sites by 0.1. Most hardly moved, and a few by 1 eV or more. Those starts moved HSE06's vertical levels by 0.4 eV, and formation energies in both HSE06 and r²SCAN by 0.2, apart from two sites in Si₃N₄. Where we compared them, HSE06's gaps of such cells lay from about 1.5 eV under measured ones (SiO₂ and AlN) to about 1 over (Nb₂O₅), so whether a level near an edge is in a real film's gap isn't settled.", "check_against_measurements": "In HSE06, eleven vertical levels in amorphous oxides were 0.9 eV from measured absorption, photoemission and detrapping energies (root mean square), which misses our bar of 0.6, though an absorption also has the attraction that these leave out. The error in a change was 1.2 eV, against 2.1 for predicting none. HSE06's thermodynamic levels in two silicate glasses failed against redox potentials in melts: under 80% of pairs were in order, and changes were worse than predicting none. A melt compensates each charge and these cells don't, and the errors follow the defect's charge, by about 1 eV for each unit.", "definitions": "A level is the Fermi level at which two relaxed charges are equal in energy, whatever barrier lies between them. A vertical level keeps the atoms of its first charge, and has no attraction between electron and hole. Each method's edges are its own highest filled and lowest empty levels of the same cell with nothing added. They can be tail states, and they and the film's own traps can lie on the miscoordinated atoms that a fast quench leaves. U is the level at which a charge gains an electron less that at which it loses one. It is given only at sites where every carrier is on or beside the defect, so its mean needn't be the difference of the mean levels. A carrier counts as spread if under about half of it lies in a sphere of 15 atoms' volume. So small a cell can't hold a shallow, hydrogen-like state. A state with no unpaired electron is spin-restricted. Each method has its own state of each charge, which is the lowest that it found, except that one with a spread carrier has to be 0.7 eV lower to count, and one with a carrier trapped elsewhere 0.5 eV. Charges that weren't tried can be lower, as the film itself can trap further carriers. A bond is any contact within 0.45 Å of the covalent radii's sum that no third atom bridges at over 80°. Formation energies have the Fermi level at the method's own valence edge, and exchange atoms with H₂ molecules. They leave out what the glass itself gained, where undoing the defect shows a gain.", "charges_tried": ["+1", "0", "−1"], "sites": 6, "levels": [{"charges": "+1/0", "above_valence_edge_in_hse06_ev": null, "below_conduction_edge_in_hse06_ev": null, "above_valence_edge_by_site_in_hse06_ev": [null, null, null, null, null, null], "notes_on_hse06": ["At all 6 sites there is no value, as a carrier is spread over the cell at charge 0."]}, {"charges": "0/−1", "above_valence_edge_in_hse06_ev": null, "below_conduction_edge_in_hse06_ev": null, "above_valence_edge_by_site_in_hse06_ev": [null, null, null, null, null, null], "notes_on_hse06": ["At 5 of the 6 sites there is no value, as a carrier is spread over the cell at charge 0 and −1.", "At 1 of the 6 sites there is no value, as a carrier is spread over the cell at charge 0."]}, {"charges": "+1/−1", "above_valence_edge_in_hse06_ev": {"mean": 2.93, "sites": 1}, "below_conduction_edge_in_hse06_ev": {"mean": -0.55, "sites": 1}, "above_valence_edge_by_site_in_hse06_ev": [null, null, 2.93, null, null, null], "above_valence_edge_in_r2scan_ev": {"mean": 2.04, "sites": 1}, "notes_on_hse06": ["At 5 of the 6 sites there is no value, as a carrier is spread over the cell at charge −1.", "At 1 of the 6 sites it lies above the conduction edge, so charge −1 is at best metastable.", "At 1 of the 6 sites a carrier lies mainly on the film's atoms beyond the defect's first neighbours at charge −1, in a trap that the film has anyway or that the defect made."]}], "states_in_hse06": [{"charge": "+1", "sites_by_where_its_carriers_lie": {"on or beside the defect": 6}, "sites_where_it_is_the_lowest_of_the_charges_tried_somewhere_in_the_gap": 6, "sites_by_unpaired_electrons": {"0": 6}, "bonds_of_the_added_H": {"O": {"mean_number": 1.0, "mean_length_angstrom": 0.98}}, "formation_energy_in_hse06_ev": {"mean": -3.64, "standard_deviation": 0.28, "sites": 6}, "formation_energy_in_r2scan_ev": {"mean": -2.75, "standard_deviation": 0.27, "sites": 6}}, {"charge": "0", "sites_by_where_its_carriers_lie": {"some spread over the cell": 6}, "sites_where_it_is_the_lowest_of_the_charges_tried_somewhere_in_the_gap": 0}, {"charge": "−1", "sites_by_where_its_carriers_lie": {"some spread over the cell": 5, "some trapped elsewhere in the film": 1}, "sites_where_it_is_the_lowest_of_the_charges_tried_somewhere_in_the_gap": 0, "sites_by_unpaired_electrons": {"0": 1}, "bonds_of_the_added_H": {"O": {"mean_number": 1.0, "mean_length_angstrom": 0.96}}, "formation_energy_in_hse06_ev": {"mean": 2.3, "sites": 1}, "formation_energy_in_r2scan_ev": {"mean": 1.46, "sites": 1}}], "film": {"cells": 6, "atoms_in_a_cell": {"O": 70, "Sn": 35}, "atoms_of_all_its_cells_by_number_of_bonds_in_r2scan": {"O": {"2": 32, "3": 369, "4": 19}, "Sn": {"5": 31, "6": 161, "7": 18}}, "density_in_r2scan_rvv10_g_per_cm3": 6.65, "static_dielectric_constant_in_r2scan": 14.85, "electronic_dielectric_constant_in_r2scan": 4.44, "gap_in_hse06_ev": 2.31, "gap_in_r2scan_ev": 1.22, "cells_found_to_trap_one_hole_stably_with_nothing_added_in_hse06": "6 of 6", "level_of_that_hole_above_valence_edge_in_hse06_ev": {"mean": 0.95, "standard_deviation": 0.16, "sites": 6}, "cells_found_to_trap_one_electron_stably_with_nothing_added_in_hse06": "0 of 6"}, "run_times": ["a batch of r²SCAN relaxations in our DFT code, 74 runs (105 to 106 atoms): 14 to 1,690 s each on 16 vCPUs (AMD EPYC).", "a batch of r²SCAN single points in our DFT code, 6 runs (105 atoms): 9 to 14 s each on 16 vCPUs (AMD EPYC).", "a batch of HSE06 relaxations in our DFT code, 31 runs (2 to 106 atoms): 13 to 794 s each on 16 vCPUs (AMD EPYC).", "a batch of HSE06 single points in our DFT code, 6 runs (105 atoms): 34 to 45 s each on 16 vCPUs (AMD EPYC)."]}